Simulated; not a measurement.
{"title": "Electromigration: the electrons' wind on dissolved Ru as it jumps into a vacancy of Rh", "method": "Plane-wave PAW DFT, at 570 eV with a Fermi–Dirac smearing of 0.1 eV and no spin–orbit coupling, in a cell of 64 sites at the cold lattice. r²SCAN relaxed this named jump's ends, from shaken starts, and its path, by a nudged elastic band of five images, and searched its start and top for lower electronic states. Other routes through the crystal weren't searched here. On a spline through that band, and with no further relaxation, 17 images (half of them by symmetry) gave self-consistent Hamiltonians on 5×5×5 k-points, which the program projected on s, p and d orbitals on 2×2×2. The highest energy is that of a parabola through the top three. The wind is from our own script, and not from that program. It sets each Hamiltonian into the infinite crystal, solves for the scattered waves at the Fermi level (broadened by 0.06 eV) to all orders, fills them as a current would with one relaxation time for all, in both spins, and sums their work on the atom and its yielding neighbours. Between images it interpolates the Hamiltonians by a cubic, and takes more points of that wherever the force peaks. PBEsol and RPBE take the same path, scaled to each one's own volume of the crystal, and start from the same spin state. This is a jump in the bulk, whereas atoms in a thin line mostly move along its boundaries and faces.", "our tests": "From cells of 64 sites to ones of 108 or 125, r²SCAN's K changed by 1 to 11% for the own atoms of Al, Cu and Mo, by 9 µΩ·cm (over half of a value near zero) for Rh's, and by 40% for Ni in NiAl. From about 100 sites to twice as many, it changed by 7% for that jump and by 4% for one of Al in CuAl2. Twice as many images changed it by 2% or less for Mn in Cu and Nb in Al3Nb, by 3 and 12 µΩ·cm (17% and nearly all, of values near zero) for Ir in IrAl and Rh in RhSi, and by 6 to 48% for Co in Cu, Rh, Ir, W and Co2Si, whose electronic state seems to switch on the way. A band of 11 images changed it by at most 5% in five crooked jumps, and twice the broadening raised Mo's by 11%. On unrelaxed jumps in PBEsol, a rough second route through the program's own linear response gave the force at the top within about 15% in Cu and Al and 35% in Mo. The single relaxation time is untested, and matters most where electrons and holes nearly cancel.", "lab check": "This method missed its lab check. Against 14 firmly measured effective charges times resistivities, nearly all in noble or simple metals, the main method had the wrong sign in 1 (sodium, whose cold cell distorted), and erred by a factor of 1.7 on average, with a wrong sign counted as tenfold. Against 14 less certain ones it had the wrong sign in 4, and the factor was 3.3. In transition metals its sign was wrong in 3 of 4. Most measurements include the direct force, and laboratories differ severalfold. We found none for Ru, Mo, Rh, Ir, W or a compound.", "host": {"formula": "Rh", "structure": "fcc", "space group": "Fm-3m (225)", "a, b and c in r²SCAN, Å": [3.802, 3.802, 3.802]}, "jump": {"sites": "from the Rh site to another", "length, Å": 2.69, "in units of a, b and c": [0.0, 0.5, 0.5]}, "result": {"about": "K is the current's work over the whole jump, divided by the jump's length, the charge e and the current density. It's negative where the atom is pushed along the electrons' flow, towards the anode, and K over the metal's resistivity is the wind's part of this jump's effective charge Z*. The field's direct force isn't in it. An element's measured Z* combines all the jumps that carry it through the crystal, and a solute's also has the flow of vacancies around it.", "the wind's coefficient K, in µΩ·cm, for a current along the jump": {"r²SCAN": 56, "PBEsol": 57, "RPBE": 49}, "K with the Fermi level 0.05 eV lower and higher, in r²SCAN": [61, 52], "direction": "As calculated, with the current along the jump, the wind pushes it against the electrons' flow in each method, and their range is 15% of their mean. K's real sign may be the opposite, since this method often had the wrong sign against the few, uncertain measurements in transition metals. This record's doubts may reach the sign too.", "the size of its mean force at 10 MA/cm², in r²SCAN, eV/µm": 0.056, "the highest energy over the start, with no current, eV": {"r²SCAN": 2.12, "PBEsol": 2.38, "RPBE": 2.06}, "rates": {"about": "The common logarithm of (kT/h) exp(−E/kT), per second, for this jump once the vacancy is there, with the highest energy as E. The prefactor is assumed, so it may be a power of ten or two off. In our tests, larger cells changed such barriers by up to 7%, or by up to about 2.5 powers of ten at 105 °C.", "105 °C": {"r²SCAN": -15.4, "PBEsol": -18.8, "RPBE": -14.6}, "400 °C": {"r²SCAN": -2.7, "PBEsol": -4.7, "RPBE": -2.3}}}, "along the path, in r²SCAN": {"the atom's progress along the jump at each image, Å": [-0.01, 0.14, 0.29, 0.45, 0.62, 0.8, 0.98, 1.16, 1.34, 1.53, 1.71, 1.89, 2.07, 2.24, 2.4, 2.55, 2.7], "energy at each image, eV": [0.0, 0.09, 0.31, 0.62, 1.01, 1.44, 1.81, 2.04, 2.12, 2.04, 1.81, 1.44, 1.01, 0.62, 0.31, 0.09, 0.0], "K in each stretch between images, µΩ·cm": [34, 47, 75, 66, 54, 51, 48, 70, 70, 48, 51, 54, 66, 75, 47, 34], "its nearest atoms in r²SCAN, Å": {"at the start": ["1 Rh at 2.65", "6 Rh at 2.66", "4 Rh at 2.67"], "at the top": ["4 Rh at 2.47", "4 Rh at 2.89"]}, "its moment at each image, μB": [0.0, 0.0, 0.3, 0.5, 0.6, 1.0, 1.4, 1.6, 1.6, 1.6, 1.4, 1.0, 0.6, 0.5, 0.3, 0.0, 0.0], "the whole defect's resistivity, µΩ·cm per at.%": {"by our script, with Ziman's formula, along the jump": {"at the start": 3.61, "at the middle image": 5.47}, "at the start, as a mean over directions": {"by that formula": 3.7, "by the program's own solver, in r²SCAN": 3.72}}}, "doubts": ["Some of these results are doubtful; see the notes after them."], "series": ["The electrons' wind on dissolved Ru in conductors for wiring", "The electrons' wind on atoms that jump 2.69 Å into a vacancy of Rh"], "structures, in r²SCAN": {"crystal": {"primitive vectors, Å": [[0.0, 1.9011, 1.9011], [1.9011, 0.0, 1.9011], [1.9011, 1.9011, 0.0]], "atoms, Å": ["Rh 0 0 0"], "supercell, in primitive vectors": [[4, 0, 0], [0, 4, 0], [0, 0, 4]]}, "the jump's two sites, Å": [[0.0, 0.0, 0.0], [0.0, 1.9011, 1.9011]], "the atom and its nearest at the start, from its first site": ["Ru 0 -0.009 -0.009", "Rh 0 -1.881 -1.881", "Rh 1.863 1.889 0.024", "Rh 1.863 0.024 1.889", "Rh -1.862 0.025 1.889", "Rh -1.862 1.889 0.025", "Rh 0 -1.875 1.892", "Rh 0 1.892 -1.875", "Rh -1.896 -1.887 0.003", "Rh -1.895 0.003 -1.887", "Rh 1.896 0.002 -1.887", "Rh 1.896 -1.888 0.002", "Rh 0 -3.806 0.001", "Rh 0 0 -3.806", "Rh 0 0.019 3.791", "Rh 0 3.791 0.019", "Rh -3.801 0.004 0.004", "Rh 3.801 0.003 0.003"], "the atom and its nearest at the top, from its first site": ["Ru 0 0.95 0.951", "Rh 2.049 1.92 -0.019", "Rh 2.049 -0.019 1.919", "Rh -2.049 -0.019 1.92", "Rh -2.049 1.92 -0.018", "Rh 0 1.848 -1.8", "Rh 0 0.053 3.701", "Rh -0.001 -1.8 1.849", "Rh 0.001 3.702 0.052", "Rh -1.889 -1.866 -0.007", "Rh -1.889 -0.007 -1.866", "Rh 1.889 3.767 1.908", "Rh 1.89 1.908 3.767", "Rh 1.889 -1.866 -0.007", "Rh -1.89 1.908 3.768", "Rh -1.889 3.768 1.908", "Rh 1.89 -0.007 -1.867", "Rh 0 3.778 3.778", "Rh 0 -1.877 -1.877"]}, "notes_on_the_results": {"doubts": ["The search found moments, which the wind's runs have, but the path was relaxed without them."]}, "run_times": ["r²SCAN relaxation of the perfect crystal (1 atoms): 4 s on 8 vCPUs (AMD EPYC).", "r²SCAN relaxations and nudged elastic band in the DFT code (63 atoms): 5,003 s on 16 vCPUs (AMD EPYC).", "r²SCAN single points along a jump, with their models in local orbitals, in the DFT code (63 atoms): 8,266 s on 16 vCPUs (Intel Xeon).", "PBEsol stresses of the perfect crystal, for its volume, in the DFT code (1 atoms): 6 s on 8 vCPUs (AMD EPYC).", "PBEsol single points along a jump, with their models in local orbitals, in the DFT code (63 atoms): 6,135 s on 16 vCPUs (Intel Xeon).", "RPBE stresses of the perfect crystal, for its volume, in the DFT code (1 atoms): 6 s on 8 vCPUs (AMD EPYC).", "RPBE single points along a jump, with their models in local orbitals, in the DFT code (63 atoms): 10,337 s on 16 vCPUs (Intel Xeon).", "r²SCAN residual resistivity in the DFT code (63 atoms): 510 s on 16 vCPUs (Intel Xeon)."]}